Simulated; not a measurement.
{"formula": "NbWSi4", "space_group": "C2/m", "property": "optical response and colour of a metal", "method": {"name": "r²SCAN", "program": "dft", "known_error": "In our tests on 21 metals, its reflectance near 633 nm missed the measured one by 4 percentage points in the median, but by 19 to 28 in copper, TiN and AuAl₂, and in an earlier test by 38 in VN."}, "notes": ["The spectrum is that of independent particles, without local fields or spin–orbit coupling. The free electrons' damping isn't calculated, but taken as 0.1 eV. The transitions between bands are smeared by 0.1 eV, and their lifetimes, which would smooth peaks and dips, are left out.", "A reflectance is a flat surface's at normal incidence, and the colour is that of its mirror reflection in daylight. They and ε are means over polarisations. The film is free-standing and has that mean ε, and the sunlight is AM1.5G. The sphere is far smaller than the wavelength, and a value for a range is a mean over photon energy.", "The lowest plasmon is taken as the first energy at which ε₁ rises through zero with an ε₂ under 2, or under 5 if that zero is sharp. The strongest peak of energy loss can lie far higher. Over 8 eV ε₁ often grazes zero, so the plasmon can be many eV wide, and another zero could have counted. Its energy hasn't been tested against measurement."], "values": {"unscreened_plasma_energy_of_free_electrons_eV": 4.25, "least_unscreened_plasma_energy_over_polarisations_eV": 3.22, "polarisation_of_plasmon_and_onset": "in the direction in which the crystal conducts best", "lowest_plasmon_eV": 21.12, "interband_onset_eV": null, "reflectance_percent": {"450 nm": 49, "550 nm": 51, "633 nm": 43, "650 nm": 43}, "permittivity_at_633_nm": {"ε1": 21, "ε2": 10}, "interband_ε2": {"0.5 eV": 18, "0.75 eV": 19, "1 eV": 15, "1.25 eV": 9.5, "1.5 eV": 9.2, "2 eV": 10, "3 eV": 18, "5 eV": 23}, "colour_CIELAB": {"L*": 76, "a*": -5, "b*": 0, "C*": 5}, "sunlight_absorbed_by_an_opaque_piece_percent": 53, "daylight_through_a_10_nm_film_percent": 19, "width_of_hyperbolic_range_eV": 0.0, "absorption_of_a_small_sphere_in_water_um2_per_um3": {"400 to 700 nm": 6.4, "700 to 1350 nm": 5.6}, "mean_interband_ε2_from_800_to_2500_nm": 14}, "structure": {"cell": {"a": 8.613, "b": 3.239, "c": 6.495, "beta": 112.02}, "sites": [["Nb", "2a", 0, 0, 0], ["W", "2c", 0, 0, 0.5], ["Si", "4i", 0.3341, 0, 0.1719], ["Si", "4i", 0.3336, 0, 0.6631]], "relaxed_in": "r²SCAN", "starting_structure": "a calculated one from the Alexandria database"}, "ground_state": {"method": "r²SCAN", "program": "dft", "energy_above_hull_meV_per_atom": 49, "magnetic_order": "none"}, "notes_on_the_results": {"notes": ["The free electrons' plasma energy is 4.25 eV (4.8 along b, 4.6 along c and 3.2 perpendicular to the bc plane). The plasmon is given for light polarised in the direction in which the crystal conducts best. That polarisation's ε₁ first rises through zero at 1.08 eV, but with an ε₂ of 10 that is too damped to count as a plasmon. The lowest zero that is sharp, or has little loss, is the plasmon at 21.12 eV.", "Up to 8 eV, the mean ε₂ of the transitions between bands has local peaks of 24 at 2.4 eV and 23 at 5.1 eV. For light polarised in the direction in which the crystal conducts best, the ε₂ of the transitions between bands is already over 1 at 0.3 eV, the lowest energy that is looked at, so no onset is given. A clear window, in which it stays under 1 just above the plasmon, is looked for only where the plasmon lies under 5 eV.", "At 633 nm, depending on the polarisation, the reflectance runs from 40 to 49%, a contrast of 8 points by the unrounded values.", "Between 0.5 and 5 eV, a small sphere of it in water absorbs with its most prominent peak at 1.08 eV, where its cross-section for each volume is 8.2 μm² per μm³ and ε is 0.11 + 10i for the polarisation that absorbs most. By 5 eV that cross-section has risen further, to 22. The sphere's plasmon needs ε₁ near −3.5 and a small ε₂.", "From 0.47 eV to 1.07 eV, ε₁ is negative for one polarisation and positive for another, and that is the widest of several such stretches. But to count as hyperbolic it has to be larger in size than ε₂ in both, and no such range is 0.05 eV wide. Within that stretch it comes nearest at 0.68 eV, where ε is −27 + 17i along c and 16 + 36i perpendicular to the bc plane."]}, "run_times": {"this_property": ["r²SCAN single point with independent-particle optics (6 atoms, 768 k-points, 384-point k-mesh for the optics, 59 bands, k·p interpolation between the k-points): 78 s on 4 vCPUs (AMD EPYC)."]}}